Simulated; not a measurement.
{"formula": "NaCuScCl5", "space_group": "C2/c", "property": "Bader charges", "method": {"name": "r²SCAN, with Bader's analysis of the density", "program": "our DFT code", "known_error": "In our tests on over 100 crystals, our DFT code's and VASP's mean charges of an element differed by 0.01 e in the median, and by about 0.3 e at most, in perchlorates, where our DFT code's match a calculation with all the electrons."}, "notes": ["A Bader charge is not an oxidation state: in a salt it's usually smaller, and in an alloy it also counts how the atoms share the space.", "Our own script averages the atoms' charges, and gives any maximum of the density on a bond between two like atoms of a non-metal or metalloid to those atoms.", "The remaining notes are on the crystal's structure and ground state.", "r²SCAN binds monovalent Cu in halides too weakly against divalent Cu and the metal, by 0.3 to 0.5 eV for each Cu atom in our tests against measurement. So it makes the real CuCl, CuBr and CuI unstable, and halides with less Cu too stable.", "r²SCAN puts Cu's and Ag's filled d levels too high, so such a compound's gap is typically 1 to 2 eV too narrow, and can close."], "structure": {"cell": {"a": 8.002, "b": 11.24, "c": 9.289, "beta": 112.68}, "sites": [["Na", "4e", 0, 0.3681, 0.25], ["Cu", "4e", 0, 0.6926, 0.25], ["Sc", "4a", 0, 0, 0], ["Cl", "4e", 0, 0.0909, 0.25], ["Cl", "8f", 0.1362, 0.1899, 0.627], ["Cl", "8f", 0.1855, 0.4307, 0.9443]], "relaxed_in": "r²SCAN", "starting_structure": "a calculated one from the Alexandria database"}, "values": {"mean_charges_e": {"Na": 0.91, "Cu": 0.7, "Sc": 2.0, "Cl": -0.72}, "mean_basin_volumes_Å3": {"Na": 11.0, "Cu": 14.4, "Sc": 9.8, "Cl": 31.4}}, "ground_state": {"method": "r²SCAN", "program": "our DFT code", "energy_above_hull_meV_per_atom": 35, "magnetic_order": "none"}, "run_times": {"this_property": ["Our DFT code, r²SCAN single point with Bader charges (16 atoms, 96 k-points): 17 s on 16 vCPUs (Intel Xeon)."]}}